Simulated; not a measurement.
{"formula": "Sr2CaMoN4", "space_group": "Pmn2_1", "property": "dielectric response", "method": {"name": "r²SCAN perturbation theory, at 0 K", "program": "dft", "known_error": "In our tests against measurements, in r²SCAN, electronic permittivities under 5, in transition metals' compounds, were typically 10% off (4 crystals), and static ones under 20 were 4% off (85, mostly measured at room temperature)."}, "notes": ["The indices and the reflectance, at normal incidence, hold well below the gap and above the vibrations, and the polarisability is by Clausius and Mossotti's relation. A single permittivity is a mean over directions, and the single index and the reflectance follow from the mean electronic permittivity. The principal indices are listed lowest first, and the birefringence is their spread.", "Tensors have x along a and y in the plane of a and b, and a Born tensor is that of the atom at its site's listed position, with a row for each direction of the field. An element's sites are numbered in the structure's order.", "The listed frequencies are harmonic, at Γ and transverse, with each degenerate set given once. Stability away from Γ wasn't calculated.", "The remaining notes are on the crystal's structure and ground state.", "The gap in r²SCAN is typically 20 to 30% too narrow, by our tests."], "caution": "Some of these results are doubtful; see the notes after them.", "structure": {"cell": {"a": 7.679, "b": 6.891, "c": 5.567}, "sites": [["Sr", "4b", 0.2437, 0.1753, 0], ["Ca", "2a", 0, 0.3581, 0.4923], ["Mo", "2a", 0, 0.6703, 0.9641], ["N", "2a", 0, 0.411, 0.0662], ["N", "2a", 0, 0.6623, 0.6357], ["N", "4b", 0.2098, 0.8035, 0.0379]], "relaxed_in": "r²SCAN", "starting_structure": "a calculated one from the Alexandria database"}, "values": {"static_permittivity": 10.9, "electronic_permittivity": 4.87, "ionic_permittivity": 6.07, "refractive_index": 2.21, "principal_refractive_indices": [2.181, 2.216, 2.223], "birefringence": 0.042, "reflectance_below_the_gap": 0.142, "electronic_polarisability_Å3_per_formula_unit": 19.8, "static_permittivity_tensor": [[11.1, 0, 0], [0, 9.35, 0], [0, 0, 12.4]], "electronic_permittivity_tensor": [[4.94, 0, 0], [0, 4.76, 0], [0, 0, 4.91]], "born_charges_e": [{"site": "Sr", "mean": 2.35, "tensor": [[2.13, 0.33, 0], [-0.17, 2.56, 0.08], [0.36, 0.29, 2.34]]}, {"site": "Ca", "mean": 2.34, "tensor": [[2.65, 0, 0], [0, 1.85, 0.04], [0, 0.58, 2.53]]}, {"site": "Mo", "mean": 3.26, "tensor": [[3.61, 0, 0], [0, 2.99, -0.22], [0, -0.13, 3.18]]}, {"site": "N1", "mean": -2.53, "tensor": [[-1.58, 0, 0], [0, -3.95, 0.65], [0, 0.97, -2.06]]}, {"site": "N2", "mean": -2.52, "tensor": [[-1.75, 0, 0], [0, -1.31, -0.07], [0, -0.15, -4.49]]}, {"site": "N3", "mean": -2.62, "tensor": [[-3.59, -1.25, -0.52], [-0.89, -2.35, -0.2], [-0.69, -0.41, -1.93]]}], "infrared_active_frequencies_cm-1": [106, 115, 123, 125, 144, 144, 164, 165, 176, 201, 204, 208, 212, 215, 246, 252, 296, 305, 322, 323, 379, 403, 411, 414, 417, 497, 501, 507, 619, 648, 689, 697, 725, 851, 854], "permittivity_that_each_adds": [0.03, 0.06, 0.03, 0.0, 0.07, 0.03, 0.99, 0.03, 0.05, 1.12, 0.01, 0.0, 0.4, 0.72, 0.39, 0.09, 0.04, 0.01, 0.0, 0.02, 0.1, 0.07, 0.13, 0.04, 0.05, 0.08, 0.01, 0.0, 0.64, 0.01, 0.43, 0.34, 0.06, 0.02, 0.01], "other_optical_frequencies_cm-1": [70, 104, 132, 138, 206, 286, 305, 416, 499, 679], "highest_polar_longitudinal_frequency_cm-1": 861}, "ground_state": {"method": "r²SCAN", "program": "dft", "energy_above_hull_meV_per_atom": 67, "magnetic_order": "none"}, "notes_on_the_results": {"notes": ["The k-mesh may be coarse for the vibrations. It wasn't refined further, since a small error in their forces would change the static permittivity by under 4%.", "Of the 6.07 that the ions add to the mean permittivity, 1.12 comes from the vibration at 201 cm⁻¹ (kinetic energy 59% Ca, 21% Mo and 16% N), 0.99 from that at 164 cm⁻¹ (51% Sr, 27% Mo and 15% N) and 0.72 from that at 215 cm⁻¹ (39% Sr, 34% Mo and 23% N). The polar vibrations' mean frequency, weighted by what each adds and taken over inverse squares, is 230 cm⁻¹. That leaves out those under 123 cm⁻¹, which together add only 0.10.", "The lowest optical vibration's kinetic energy is 72% Sr and 14% N, and the highest one's 98% N.", "In this method a strain lowers the structure's energy, so it is mechanically unstable, and these values are for it undistorted."]}, "run_times": {"this_property": ["r²SCAN DFPT Γ-point phonons, permittivity and Born charges with their ground state (16 atoms, 48 k-points, further k-points of its own for the field's response): 64 s on 16 vCPUs (Intel Xeon)."]}}